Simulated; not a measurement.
{"formula": "Li2SnSe3", "space_group": "Cc", "property": "refractive index and optical absorption", "method": {"name": "r²SCAN+rVV10 by independent particles, moved to HSE06's gap, without excitons, local fields, phonons or spin–orbit coupling", "program": "dft", "known_error": "In our tests on 54 crystals with direct gaps over 1.2 eV, it missed the refractive index measured below the gap by 3% on average, while Abbe numbers were about a quarter too high, and absorption near the edge was often only half the measured."}, "notes": ["The onsets share the error of HSE06's gap. In our tests on 150 semiconductors to which it gave 1 to 4 eV, HSE06 missed the measured gap by 0.3 eV on average, and was up to about 1 eV too narrow in ionic ones.", "The remaining notes are on the crystal's structure and ground state.", "The gap in r²SCAN+rVV10 is typically 20 to 30% too narrow, by our tests."], "caution": "Some of these results are doubtful; see the notes after them.", "values": {"refractive_index_at_long_wavelengths": 2.33, "electronic_permittivity": 5.44, "refractive_index_at_589_nm": 2.56, "refractive_index_at_589_nm_by_polarisation": {"at 6° from a": 2.52, "along b": 2.56, "nearly perpendicular to the ab plane": 2.59}, "birefringence_at_long_wavelengths": 0.043, "birefringence_at_589_nm": 0.066, "abbe_number": null, "onset_of_direct_absorption_at_1_per_μm_eV": 2.28, "onset_above_band_gap_eV": 0.07, "onset_of_direct_absorption_at_10_per_μm_eV": 2.98, "direct_absorption_at_589_nm_per_μm": 0, "efficiency_of_an_ideal_solar_cell_0.5_μm_thick_by_direct_absorption_percent": 16.2}, "structure": {"cell": {"a": 12.522, "b": 7.21, "c": 7.826, "beta": 120.98}, "sites": [["Li", "4a", 0, 0.0658, 0], ["Li", "4a", 0.1739, 0.4123, 0.5264], ["Sn", "4a", 0.3172, 0.0852, -0.0068], ["Se", "4a", 0.1235, 0.0972, 0.3746], ["Se", "4a", 0.2921, 0.4174, 0.897], ["Se", "4a", 0.4575, 0.0797, 0.3828]], "relaxed_in": "r²SCAN+rVV10", "starting_structure": "a measured one from the Crystallography Open Database"}, "ground_state": {"method": "r²SCAN+rVV10", "program": "dft", "energy_above_hull_meV_per_atom": 0, "magnetic_order": "none"}, "notes_on_the_results": {"notes": ["Every transition is moved up by 0.52 eV, which makes the least direct gap 2.21 eV, as in HSE06. That is also its band gap.", "The transition across r²SCAN+rVV10's least direct gap, at Γ, is allowed: its Kane energy 2|p|²/m is 1.36 eV, as a mean over polarisations.", "Some polarisation reaches 1 per μm at 2.22 eV, and at 2.47 eV all of them do, a spread of 0.25 eV. The first polarisation lies at 15° from c and the last along b, 90° apart.", "Up to 9 eV, the mean ε₂, smoothed, has peaks of 4.7 at 3.9 eV and 8.3 at 5.7 eV.", "The mean index rises by 0.2293 from 656 to 486 nm, for an Abbe number of 6.8, which doesn't count, since the crystal absorbs at or near those wavelengths.", "Sunlight (AM1.5G) offers 10.5 mA/cm² above the band gap of 2.21 eV, of which a film 500 nm thick on a mirror, with no reflection at its front, absorbs 9.2. With only the radiative loss of a perfect absorber with that gap, a film's efficiency would be 16.2%.", "Spin–orbit coupling, which is left out, narrows the least direct gap by 0.09 eV, and may move the onsets by as much."]}, "run_times": {"this_property": ["HSE06 single point with band energies (12 atoms, 36 k-points, bands at 3 k-points): 40 s on 16 vCPUs (Intel Xeon).", "r²SCAN+rVV10 single point with independent-particle optics, 2 runs (12 atoms, 60 k-points): 68 s (1 k-point for the optics, 22 empty bands) and 17 min (56 empty bands) on 4 vCPUs (AMD EPYC).", "Together these used 82 vCPU-minutes."]}}